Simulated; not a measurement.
{"formula": "CuCoF4", "space_group": "Cmmm", "property": "phonon spectrum", "method": {"name": "harmonic phonons by finite displacements in r²SCAN+U", "program": "Our DFT code for the forces and phonopy 4.13 for the interpolation, with our own scripts for the force constants and sums", "known_error": "In our tests of r²SCAN, 11 of 136 crystals with a measured structure had an imaginary mode, and in 7 crystals whose lowest mode was at 20i to 73i cm⁻¹, VASP's lay within 9 cm⁻¹ of it."}, "notes": ["The force constants are from frozen waves at 8 distinct wavevectors, on a superlattice that is at least 11 Å across.", "The LO–TO splitting is from Born charges and ε∞ found by perturbation theory in our DFT code with PBEsol+U, on the crystal as relaxed in PBEsol+U, with a U of 3.32 eV on Co and 7 eV on Cu, so the longitudinal modes and the highest frequency are less sure than the rest.", "The optical frequencies at Γ are without the shift of the longitudinal modes.", "The zone's boundary is listed only where a wave doubles the cell.", "The forces are those of its calculated ferrimagnetic order at 0 K.", "The dispersion's lines are in the reciprocal axes of the conventional cell, and run from Γ up to the wave that doubles the primitive cell. A point with * is interpolated, which is least sure for the lowest branches, and can make a real mode imaginary. At ζ = 0 the longitudinal modes have their shift for that direction. A mode with * that lies below the lowest calculated one may be the interpolation's own error.", "A negative frequency is an imaginary one.", "Wavevectors q are in the reciprocal axes of the conventional cell.", "The remaining notes are on the crystal's structure and ground state.", "r²SCAN+U can choose the wrong magnetic order, or give one to a crystal that really has none."], "caution": "Some of these results are doubtful; see the notes after them.", "structure": {"cell": {"a": 6.597, "b": 6.375, "c": 3.243}, "sites": [["Cu", "2a", 0, 0, 0], ["Co", "2c", 0.5, 0, 0.5], ["F", "4h", 0.2002, 0, 0.5], ["F", "4i", 0, 0.2969, 0]], "relaxed_in": "r²SCAN+U (U = 2.3 eV on Co)", "starting_structure": "a calculated one from the Open Quantum Materials Database"}, "values": {"has_imaginary_modes": true, "most_imaginary_frequency_cm-1": -163, "most_imaginary_at": "Γ", "highest_frequency_cm-1": 571, "optical_frequencies_at_gamma_cm-1": [-163, 67, 167, 171, 206, 248, 249, 268, 275, 312, 368, 397, 410, 470, 530], "highest_longitudinal_frequency_at_gamma_cm-1": 568, "frequencies_at_zone_boundary_cm-1": {"q = (1, 0, 0)": [-163, 68, 95, 116, 133, 139, 166, 171, 180, 269, 307, 311, 314, 361, 407, 468, 476, 515], "q = (1/2, 1/2, 0)": [-155, 104, 113, 119, 139, 155, 176, 193, 213, 266, 267, 285, 310, 353, 371, 422, 533, 560], "q = (1, 0, 1/2)": [62, 90, 150, 159, 173, 188, 190, 202, 240, 269, 325, 327, 327, 345, 361, 456, 473, 505], "q = (1/2, 1/2, 1/2)": [95, 115, 161, 162, 168, 169, 172, 208, 252, 277, 292, 314, 337, 348, 402, 445, 475, 517], "q = (0, 0, 1/2)": [114, 126, 138, 169, 178, 186, 190, 196, 240, 267, 306, 328, 361, 361, 371, 455, 455, 498]}, "dispersion_cm-1": {"(ζ, 0, 0)": {"ζ = 0": [-163, 0, 0, 0, 67, 167, 171, 242, 248, 249, 268, 275, 312, 368, 397, 470, 524, 530], "ζ = 1/4*": [-157, 21, 49, 79, 83, 167, 169, 228, 238, 252, 269, 284, 309, 366, 392, 469, 514, 540], "ζ = 1/2*": [-151, 42, 90, 106, 141, 162, 166, 185, 218, 269, 272, 297, 304, 362, 384, 469, 505, 538], "ζ = 3/4*": [-157, 60, 111, 127, 131, 144, 163, 164, 197, 269, 299, 307, 309, 361, 389, 469, 493, 522], "ζ = 1": [-163, 68, 95, 116, 133, 139, 166, 171, 180, 269, 307, 311, 314, 361, 407, 468, 476, 515]}, "(0, ζ, 0)": {"ζ = 0": [-163, 0, 0, 0, 67, 167, 206, 214, 248, 249, 268, 275, 312, 368, 397, 410, 530, 568], "ζ = 1/4*": [-164, 13, 38, 82, 88, 157, 204, 218, 226, 260, 269, 278, 313, 364, 400, 408, 522, 571], "ζ = 1/2*": [-165, 41, 78, 110, 137, 146, 192, 195, 201, 264, 285, 287, 318, 356, 405, 409, 507, 566], "ζ = 3/4*": [-164, 75, 115, 117, 122, 133, 175, 176, 181, 277, 298, 302, 317, 358, 406, 432, 494, 539], "ζ = 1": [-163, 68, 95, 116, 133, 139, 166, 171, 180, 269, 307, 311, 314, 361, 407, 468, 476, 515]}, "(0, 0, ζ)": {"ζ = 0": [-163, 0, 0, 0, 67, 167, 171, 206, 248, 249, 268, 275, 353, 397, 410, 464, 470, 530], "ζ = 1/8*": [-106, 39, 56, 80, 84, 164, 184, 204, 242, 245, 265, 280, 353, 398, 405, 461, 468, 527], "ζ = 1/4*": [16, 78, 118, 152, 153, 159, 211, 223, 227, 233, 244, 301, 350, 394, 401, 453, 463, 517], "ζ = 3/8*": [80, 114, 148, 155, 161, 202, 211, 212, 214, 258, 275, 320, 349, 377, 392, 451, 458, 505], "ζ = 1/2": [114, 126, 138, 169, 178, 186, 190, 196, 240, 267, 306, 328, 361, 361, 371, 455, 455, 498]}}, "density_of_states": {"bin_width_cm-1": 40, "percent_of_modes": [0, 3, 10, 11, 13, 10, 9, 7, 11, 4, 5, 5, 5, 4, 0], "percent_imaginary": 2.1}, "mean_frequency_cm-1": null, "zero_point_energy_meV_per_atom": null, "vibrational_entropy_J_per_K_mol_atoms": null, "isochoric_heat_capacity_J_per_K_mol_atoms": null}, "ground_state": {"method": "r²SCAN+U", "program": "our DFT code", "energy_above_hull_meV_per_atom": 19, "magnetic_order": "ferrimagnetic"}, "notes_on_the_results": {"notes": ["There are imaginary modes at 3 of the 8 wavevectors that were calculated. The lowest calculated mode is 163i cm⁻¹ at Γ. It has 100% of its kinetic energy on F, and moves the atoms mostly along c. F moves furthest. So the crystal would distort at 0 K, unless zero-point motion prevents it. Heat can make such a structure stable, which harmonic phonons can't show.", "The sums over the modes don't count as values, since they need every mode to be real. With every imaginary mode, which is 2.1% of all, taken as a real one of the same size, the sums over the zone give a mean frequency of 265 cm⁻¹, a zero-point energy of 49.2 meV per atom, and at 298 K an entropy of 24.4 and a heat capacity of 21.4 J/(K·mol of atoms).", "The remaining notes are on the crystal's structure and ground state.", "The crystal has moments on Cu, which has no U, and in our tests on such compounds the gap in r²SCAN+U was typically a third of HSE06's."]}, "run_times": {"this_property": ["Our DFT code, r²SCAN+U single point (6 atoms, 1,024 k-points, spin-polarised): 35 s on 4 vCPUs (AMD EPYC).", "Our DFT code, r²SCAN+U single point, 43 runs (spin-polarised): from 30 s (6 atoms, 1,024 k-points) to 6.5 min (24 atoms, 256 k-points) on 16 vCPUs, summing to 80 min.", "Our DFT code, PBEsol+U single point, 5 runs (6 atoms, spin-polarised): from 6 s (64 k-points, light settings) to 12 s (512 k-points) on 4 vCPUs (AMD EPYC), summing to 40 s.", "Our DFT code, PBEsol+U search for the lowest filling of the orbitals, 2 runs (6 atoms, 54 k-points, spin-polarised, light settings): 4 to 17 s each on 4 vCPUs (AMD EPYC).", "Our DFT code, PBEsol+U relaxation (6 atoms, 128 k-points, spin-polarised, 6 steps): 12 s on 4 vCPUs (AMD EPYC).", "Our DFT code, PBEsol+U single point with band energies, 2 runs (6 atoms, 512 k-points, spin-polarised): 13 s (bands at 15 k-points) and 19 s (bands at 154 k-points) on 4 vCPUs (AMD EPYC).", "Our DFT code, PBEsol+U DFPT permittivity and Born charges with their ground state (6 atoms, 216 k-points, further k-points of its own for the field's response, spin-polarised): 59 s on 16 vCPUs (AMD EPYC).", "phonopy, phonon spectrum and thermal properties from given force constants (6 atoms): 2 s on 4 vCPUs (Intel Xeon).", "phonopy, phonon density of states from given force constants (6 atoms): 2 s on 4 vCPUs (Intel Xeon).", "phonopy, phonon dispersion from given force constants (6 atoms): 2 s on 4 vCPUs (Intel Xeon).", "Together these used 22 vCPU-hours."]}}